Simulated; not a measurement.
{"formula": "CdZnTe2", "space_group": "P-4m2", "property": "Seebeck coefficient against doping and temperature", "of": {"carriers": "electrons"}, "method": {"name": "Boltzmann equation at a constant relaxation time, on r²SCAN's bands with spin–orbit coupling and without rVV10", "program": "The DFT code and BoltzTraP2 26.3.1"}, "notes": ["BoltzTraP2 interpolated the bands from 126 k-points that symmetry leaves distinct, and misses further points near the edges by about 1 meV.", "Each mass is that of one parabolic band with as many electrons and the same conductivity or Seebeck coefficient.", "The values without an axis are for grains of all orientations side by side.", "While one sign of carrier conducts, the coefficient depends on how the relaxation time changes with energy, and not on its length. The second set of values has scattering in proportion to the density of states, which in doped crystals missed measurements by more, nearly always falling short, and sometimes had the wrong sign.", "Doping only moves the Fermi level in the static crystal's bands, which is crude at 10²¹ per cm³. Phonon drag and polarons are left out, and whether the crystal can be so doped or so heated isn't calculated.", "The remaining notes are on the crystal's structure and ground state.", "The gap in r²SCAN+rVV10 is typically 20 to 30% too narrow, by our tests.", "With spin–orbit coupling a gap in r²SCAN+rVV10 is usually too narrow, so it needn't be nearer the real one than the gap without."], "caution": "Some of these results are doubtful; see the notes after them.", "structure": {"cell": {"a": 4.436, "c": 6.346}, "sites": [["Cd", "1a", 0, 0, 0], ["Zn", "1c", 0.5, 0.5, 0.5], ["Te", "2g", 0, 0.5, 0.2705]], "relaxed_in": "r²SCAN+rVV10", "starting_structure": "an ordered model of a disordered alloy, made by putting other elements into a structure from the Materials Project or the Crystallography Open Database and relaxing it with the learned potential PET-OMat"}, "values": {"net_doping_per_cm3": [1e+18, 1e+19, 1e+20, 1e+21], "seebeck_coefficient_microvolt_per_K": {"300 K": [-208, -69, null, null], "600 K": [-298, -128, -52, null], "900 K": [-358, -178, -87, null]}, "seebeck_coefficient_with_scattering_by_density_of_states_microvolt_per_K": {"300 K": [-158, -35, null, null], "600 K": [-238, -75, 12, null], "900 K": [-290, -111, 7, null]}, "seebeck_coefficient_by_axis_microvolt_per_K": {"a": {"300 K": [-208, -69, null, null], "600 K": [-298, -128, -53, null], "900 K": [-358, -178, -89, null]}, "c": {"300 K": [-208, -69, null, null], "600 K": [-298, -128, -49, null], "900 K": [-358, -177, -81, null]}}, "conductivity_over_relaxation_time_1e18_per_ohm_m_s": {"300 K": [0.25, 2.2, null, null], "600 K": [0.23, 2.1, 13, null], "900 K": [0.21, 1.9, 12, null]}, "conductivity_over_relaxation_time_by_axis_1e18_per_ohm_m_s": {"a": {"300 K": [0.26, 2.2, null, null], "600 K": [0.23, 2.1, 13, null], "900 K": [0.21, 1.9, 13, null]}, "c": {"300 K": [0.24, 2.1, null, null], "600 K": [0.21, 1.9, 12, null], "900 K": [0.19, 1.8, 12, null]}}, "undoped_seebeck_coefficient_microvolt_per_K": {"600 K": -664, "900 K": -430}, "undoped_seebeck_coefficient_with_scattering_by_density_of_states_microvolt_per_K": {"600 K": -969, "900 K": -650}, "undoped_seebeck_coefficient_by_axis_microvolt_per_K": {"a": {"600 K": -666, "900 K": -436}, "c": {"600 K": -661, "900 K": -419}}, "undoped_conductivity_over_relaxation_time_1e18_per_ohm_m_s": {"600 K": 3.6e-05, "900 K": 0.0029}, "undoped_conductivity_over_relaxation_time_by_axis_1e18_per_ohm_m_s": {"a": {"600 K": 3.7e-05, "900 K": 0.003}, "c": {"600 K": 3.4e-05, "900 K": 0.0028}}, "undoped_carriers_of_each_sign_per_cm3": {"600 K": 130000000000000.0, "900 K": 1.2e+16}, "fermi_level_above_the_conduction_band_bottom_eV": {"300 K": [0.02, 0.15, null, null], "600 K": [-0.04, 0.13, 0.5, null], "900 K": [-0.12, 0.09, 0.47, null]}, "conductivity_mass_in_electron_masses": {"300 K": [0.11, 0.13, null, null], "600 K": [0.12, 0.14, 0.22, null], "900 K": [0.14, 0.15, 0.23, null]}, "seebeck_mass_in_electron_masses": {"300 K": [0.1, 0.11, null, null], "600 K": [0.11, 0.11, 0.19, null], "900 K": [0.12, 0.12, 0.22, null]}, "highest_power_factor_over_relaxation_time_1e10_W_per_m_K2_s": {"300 K": 1.2, "600 K": 3.5, "900 K": 11}, "doping_at_that_power_factor_per_cm3": {"300 K": 3e+18, "600 K": 1e+20, "900 K": 1e+20}, "seebeck_coefficient_at_that_power_factor_microvolt_per_K": {"300 K": -137, "600 K": -52, "900 K": -87}, "with_a_coefficient_of_at_least_100_microvolt_per_K": {"highest_power_factor_over_relaxation_time_1e10_W_per_m_K2_s": {"600 K": 3.4, "900 K": 6.7}, "doping_at_that_power_factor_per_cm3": {"600 K": 9e+18, "900 K": 4e+19}, "seebeck_coefficient_at_that_power_factor_microvolt_per_K": {"600 K": -135, "900 K": -101}}, "gap_of_these_bands_eV": 1.15}, "ground_state": {"method": "r²SCAN+rVV10", "program": "dft", "energy_above_hull_meV_per_atom": 12, "magnetic_order": "none"}, "notes_on_the_results": {"notes": ["The bands have a gap of 1.15 eV, against a gap of 1.41 eV without spin–orbit coupling.", "Within 0.3 eV of their bottom, the conduction bands have minima at Γ (one valley).", "The undoped values hang on the gap, and the coefficient above all on the assumption that electrons and holes have the same relaxation time. At 600 and 900 K they hold only for a perfect crystal, since a real one's defects can outnumber so few carriers. At 600 K the coefficient can be tens of μV/K off, since the sums count no state over 18 kT from the Fermi level. At 300 K the gap is too wide for the sums to give them.", "A null Seebeck coefficient at one doping is where the Fermi level would lie over 0.5 eV beyond the gap, which wasn't calculated.", "The highest power factor is sought among the dopings of 10¹⁷ to 10²¹ per cm³ that give the coefficient the carriers' own sign, and leave the Fermi level within 0.5 eV of the gap. At 600 and 900 K it is still rising at one of those limits. At 600 and 900 K its coefficient is under 100 μV/K in size, so the carriers' own conduction of heat would leave a poor thermoelectric.", "The remaining notes are on the crystal's structure and ground state.", "Another structure of this formula, one from the Materials Project in space group I-42d, lies 8 meV per atom below the crystal."], "on_the_method": {"known_error": "In our only tests with gaps over 1 eV in r²SCAN, on three oxides and TiCoSb, whose gaps reach 2.2 eV, it fell short of all 14 measured coefficients, typically by a third."}}, "run_times": {"this_property": ["r²SCAN single point, 2 runs (4 atoms): 5 s (72 k-points) and 7 s (294 k-points) on 4 vCPUs (AMD EPYC).", "r²SCAN single point with band energies, 2 runs (4 atoms, 72 k-points): 4 s (bands at 13 k-points) and 10 s (bands at 66 k-points) on 4 vCPUs (AMD EPYC).", "r²SCAN+SOC single point with band energies, 4 runs (4 atoms, 72 k-points): from 16 s (bands at 17 k-points) to 26 s (bands at 60 k-points) on 4 vCPUs (Intel Xeon), summing to 84 s.", "BoltzTraP2, band interpolation and Boltzmann transport (4 atoms, 10 bands, 126 irreducible k-points): 10 s on 4 vCPUs (AMD EPYC).", "BoltzTraP2, band interpolation and search for valleys (4 atoms, 10 bands, 126 irreducible k-points): 7 s on 4 vCPUs (AMD EPYC).", "Together these used 8.5 vCPU-minutes."]}}